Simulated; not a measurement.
{"fragment": "CH3", "formula": "CH3", "covered_by": "Me-amd*, 4 in the cell, or 2.5 a nm²", "abbreviations": {"Me-amd": "N,N'-dimethylacetamidinate, C4H9N2"}, "face": "Rh(111)", "about": "Part of a network of reactions for the thermal atomic layer deposition of Rh on itself. The slab was cut from the crystal at rev-vdW-DF2's lattice (a = 3.811 Å), and is 6.6 Å thick, with its lowest 50% of atoms held. In rev-vdW-DF2's tests of this slab with Cl, CO and an adatom, a finer k-mesh than the energies' moved an energy of adsorption by up to 0.01 eV (0.6%), a wider cell (where the site was the same) by 0.04 eV (2.1%), and more held layers by 0.06 eV (3.0%), where the percentages are of those energies' mean size. The clean slab has no moment in rev-vdW-DF2, but r²SCAN+rVV10 has a magnetic state that is 3 meV an atom lower, which isn't used.", "method": "Plane-wave PAW DFT in our DFT code. rev-vdW-DF2 made the structures and vibrations, from starts that learned potentials proposed, and r²SCAN+rVV10, optB88-vdW and RPBE are single points on those structures. optB88-vdW is close kin to rev-vdW-DF2, so their agreement shows little. RPBE has no dispersion, so it binds large fragments too weakly, to the slab and to each other. A star marks what is adsorbed. Energies are electronic, with no zero-point energy unless they say so. PET-MAD ran with D3 dispersion. The slab is Rh100, with its lowest 50 atoms held, in a cell of 1.57 nm² by 25 Å, with a dipole correction. Its k-mesh is 2×2 shifted for structures and 3×3 for energies, which are extrapolated from a Gaussian smearing of 0.2 eV. Each energy had a search for lower electronic states. rev-vdW-DF2's also tested for a magnet, and the other methods have spin only where it found one. In a bond or a structure the slab's atoms are marked (s) and the layer's (l), and z is from the slab's highest atom under the layer alone. Atoms count as bonded within 1.22 times the sum of their covalent radii plus 0.1 Å, and hollows of different stacking aren't told apart. Wavenumbers are with the slab held still, so by the reduced mass the stretch of a bond to one of its atoms is too low, by up to about half where that atom is much the lighter. The layer is held still too, so the stretch of a heavy atom's bond to one of its light atoms can be several times too low. The layer's copies are spectators, and whatever the equation names is added to them. Every structure has that same count, which stay whole on the slab but are arranged anew, and its energy is taken against the layer alone, as its own search arranged it, which needn't be the lowest way. What is added can squeeze the spectators into the rest of a small cell, which can cost more than on a wide face at this coverage. Only a metal atom that is added, bare or in a complex, may bond to spectators, and not if one of its ligands is their like. Any other bond to one counts as another species, and so as another step. Whether such a layer would form, or last at a process's temperature, isn't tested here.", "the_layer_alone_in_rev-vdW-DF2": {"copies_by_their_bonds": {"N to 1 Rh (×2)": 4}}, "known_errors": ["Against 9 binding energies of H, O and small molecules on Ru, Rh and Ir, derived from measurements, the mean absolute error was 0.33 eV (29% of the mean size) in rev-vdW-DF2, 0.49 (43%) in r²SCAN+rVV10, 0.33 (29%) in optB88-vdW and 0.29 (25%) in RPBE. In rev-vdW-DF2, all of them were too strong. RPBE's error is mostly that of NH₃ and two alkanes, which it binds too weakly or not at all. In rev-vdW-DF2, 7 differences between them of over 0.2 eV (0.61 on average) were 25% off, and 100% had the right sign. So rev-vdW-DF2 missed our pass mark (0.2 eV and 25%, with differences under 50% off and 85% right in sign). Trends between faces are barely tested. No measured case had a halogen, a precursor or a large ligand, or was on Mo or a compound.", "That check is of clean faces. Among spectators only two values were checked, water's binding among O on Ru and CO's barrier to burning among O on Rh (with 0.44 of a layer, against the measured 0.5), and the mean absolute error was 0.18 eV (20% of the mean size) in rev-vdW-DF2, 0.33 (37%) in r²SCAN+rVV10, 0.18 (21%) in optB88-vdW and 0.27 (30%) in RPBE. These are too few for a pass.", "A lower arrangement may exist. A fragment that is no step's reactant has seldom had such a start.", "Of 161 random states and tops on covered faces, a search twice as long from another seed found one lower by over 0.1 eV for 29 (18%), by 1.12 eV at most, and only a higher one for 25. It found one for 1 of the 2 that had none.", "In 14 random cases with no spin in the narrower cells, VASP's r²SCAN+rVV10 gave the saddles' heights over their two ends within 0.008 eV of this program's on average (1.0% of their mean size), and 0.04 eV at worst."], "search": "The learned potential PET-MAD relaxed 73 starts, and then 32 changes to the lowest. Some were set aside, as a spectator broke up (21 starts). Another learned potential relaxed the lowest again. DFT relaxed 4 of the proposed structures.", "reaction": "CH3(g) → CH3*", "its_energy_eV": {"covered": {"rev-vdW-DF2": -2.07, "r²SCAN+rVV10": -2.07, "optB88-vdW": -1.96, "RPBE": -1.13, "range": "0.94 eV, 52% of their mean size (0.11 eV without RPBE)", "signs": "agree"}, "clean": {"rev-vdW-DF2": -2.13, "r²SCAN+rVV10": -2.13, "optB88-vdW": -1.99, "RPBE": -1.41}}, "rise_from_the_clean_face_eV": {"rev-vdW-DF2": 0.07, "r²SCAN+rVV10": 0.06, "optB88-vdW": 0.03, "RPBE": 0.28, "range": "0.25 eV, 227% of their mean size (0.04 eV without RPBE)", "signs": "too near zero to tell"}, "in_rev-vdW-DF2": {"bonded": "C to 3 Rh", "bonded_on_the_clean_face": "C to 3 Rh", "bonds_to_the_slab_Å": {"C1–Rh(s)": [2.26, 2.28, 2.33]}, "own_bonds_Å": {"C1–H2": 1.12, "C1–H3": 1.12, "C1–H4": 1.12}, "bader_charge_e": -0.23, "bader_charges_e": {"C1": -0.32, "H2": 0.02, "H3": 0.03, "H4": 0.03}, "work_function_eV": {"the_layer_alone": 3.09, "with_it": 3.04}, "wavenumbers_cm-1": "171 211 320 415 480 498 1136 1284 1290 2731 2792 2795", "to_the_nearest_spectators_Å": ["C1–N(l) 3.28", "C1–N(l) 3.33", "H3–H(l) 3.44"], "structure_Å": "C1 0.00 0.00 1.57; H2 0.91 0.52 1.97; H3 -0.89 0.53 2.00; H4 0.00 -1.03 2.00; Rh(s) 0.02 -1.52 -0.10; Rh(s) -1.33 0.80 -0.10; Rh(s) 1.40 0.82 -0.11; N(l) -0.10 3.25 2.03; N(l) 2.79 -1.75 2.02; H(l) -3.75 -0.98 3.16"}, "notes": ["Some of the clean face's values are from a cell of another width."], "run_times": ["a search for a fragment's layers with the learned potential PET-MAD (220 atoms): 6,507 s on 16 vCPUs (AMD EPYC).", "anneals by molecular dynamics, and relaxations with a learned potential, and not DFT (160 atoms): 91 s on one shared H100.", "relaxations with a learned potential, and not DFT, 2 runs (160 to 164 atoms): 2 s each on one shared H100.", "rev-vdW-DF2 relaxation of a slab in our DFT code, 8 runs (160 to 164 atoms): 304 to 936 s each on 16 vCPUs (AMD EPYC, Intel Xeon).", "rev-vdW-DF2 single point on a slab in our DFT code, with a search for lower electronic states, 4 runs (160 to 164 atoms): 145 to 1,406 s each on 16 vCPUs (AMD EPYC, Intel Xeon).", "a search for a fragment's poses with the learned potential PET-MAD (104 atoms): 111 s on 16 vCPUs (AMD EPYC).", "a search for a fragment's poses among spectators with the learned potential PET-MAD (164 atoms): 697 s on 16 vCPUs (Intel Xeon).", "r²SCAN+rVV10 single point on a slab in our DFT code, with a search for lower electronic states, 2 runs (160 to 164 atoms): 426 to 427 s each on 16 vCPUs (AMD EPYC).", "optB88-vdW single point on a slab in our DFT code, with a search for lower electronic states, 2 runs (160 to 164 atoms): 109 to 123 s each on 16 vCPUs (AMD EPYC).", "RPBE single point on a slab in our DFT code, with a search for lower electronic states, 2 runs (160 to 164 atoms): 89 to 175 s each on 16 vCPUs (AMD EPYC).", "rev-vdW-DF2 force constants of an adsorbate by finite differences in our DFT code (164 atoms): 1,160 s on 16 vCPUs (Intel Xeon)."]}